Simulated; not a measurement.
{"formula": "La3Ir0.5Ta0.5O7", "space_group": "Cmcm", "property": "random alloy", "of": {"alloy": "La3Ir1-xTaxO7", "x": 0.5}, "method": {"name": "r²SCAN on a special quasirandom cell of 88 atoms, at 0 K and without the entropy of mixing; the gap is HSE06's without spin–orbit coupling, from that cell's highest filled level to its lowest empty one", "program": "The DFT code, and icet 4.0 for the arrangement", "known_error": "In our one test on a magnet of a 4d or 5d metal HSE06's gap was about 2 eV wider than the measured one, and in 44 magnetic insulators of 3d metals it missed by 0.7 eV on average."}, "notes": ["The gap is that of one small arrangement, whose outermost levels may lie on a few atoms, so it can differ in a larger cell.", "In our tests two codes' mixing energies differed by up to 1.3 meV per atom, which here would be 0.06 eV in the interaction parameter.", "Without a U, r²SCAN's gap in a compound with moments on an open d shell can be several times too narrow, or missing.", "HSE06 can hold up the moments of an open d shell, and open a false gap in a compound that is really a metal, or make a real gap far too wide.", "r²SCAN can choose the wrong magnetic order for an end member, or give one to a crystal that really has none.", "Spin–orbit coupling is left out, though it is strong on Ir, and can change or remove the moments, and with them the order and any gap.", "The cell holds only 4 Ir atoms, so it is a rough stand-in for a random alloy.", "The distances are means over each shared site's 6 nearest atoms.", "The formation energy is relative to double hcp La, fcc Ir, bcc Ta and O₂ molecules."], "structure": {"cell": {"a": 11.176, "b": 7.57, "c": 7.707}, "sites": [["La", "4a", 0, 0, 0], ["La", "8g", 0.2239, 0.3055, 0.25], [{"Ir": 0.5, "Ta": 0.5}, "4b", 0, 0.5, 0], ["O", "4c", 0, 0.4266, 0.25], ["O", "8g", 0.131, 0.0275, 0.25], ["O", "16h", 0.1245, 0.3188, 0.5373]], "relaxed_in": "r²SCAN", "starting_structure": "one between the relaxed La3IrO7 and La3TaO7, both begun in the structure of La3IrO7, which is a calculated one from the Materials Project"}, "values": {"band_gap_eV": 1.69, "mixing_energy_meV_per_atom": 0.8, "interaction_parameter_eV_per_shared_site": 0.036, "formation_energy_eV_per_atom": -3.252, "net_spin_moment_μB_per_atom": 0.0, "mean_sizes_of_spin_moments_in_atomic_spheres_μB": {"Ir": 0.8}, "density_g_per_cm3": 7.29, "volume_Å3_per_atom": 14.82, "volume_above_vegards_law_percent": 0.4, "mean_nearest_neighbour_distances_Å": {"Ir–O": 1.98, "Ta–O": 2.0}}, "ground_state": {"method": "r²SCAN", "program": "dft", "energy_above_hull_meV_per_atom": 1}, "notes_on_the_results": {"notes": ["By a learned potential, La3IrO7 would distort in this structure and gain 2 meV per atom. Its energy and volume leave that out, while the alloy's cell was free to distort, so the mixing energy may be too low, and the departure from Vegard's law may be the distortion's.", "By a learned potential, La3TaO7 would distort in this structure and gain 2 meV per atom. Its energy and volume leave that out, while the alloy's cell was free to distort, so the mixing energy may be too low, and the departure from Vegard's law may be the distortion's.", "The cell's spins were started in the antiferromagnetic order that was found for La3IrO7. No other start was tried, so a lower state may exist, and a real alloy's spins may be disordered. The mixing energy is taken from each end member's own lowest state, which for La3TaO7 has no moments.", "The search for the arrangement kept half of the Ta atoms on the sites of each direction of spin, as a random alloy has them on average. The cell is partly ordered, since its pairs' correlations miss a random alloy's by up to 1.00, so its mixing energy may differ from a random alloy's.", "The structure is the supercell's average, in La3IrO7's symmetry, and the atoms lie up to 0.36 Å from its sites. A learned potential took the relaxation's first steps, and DFT finished it."]}, "run_times": {"this_property": ["r²SCAN single point, 2 runs (22 atoms): 17 s (96 k-points, light settings) and 27 s (36 k-points, spin-polarised) on 4 vCPUs (AMD EPYC).", "r²SCAN single point, 17 runs (spin-polarised): from 9 s (22 atoms, 96 k-points, light settings) to 17 min (88 atoms, 45 k-points) on 16 vCPUs, summing to 23 min.", "r²SCAN relaxation, 3 runs (spin-polarised): from 24 s (44 atoms, 36 k-points, 4 steps) to 7.1 min (88 atoms, 18 k-points, 6 steps) on 16 vCPUs, summing to 8.0 min.", "r²SCAN single point with band energies, 6 runs (spin-polarised): from 72 s (44 atoms, 160 k-points, bands at 17 k-points) to 32 min (88 atoms, 45 k-points, bands at 85 k-points) on 16 vCPUs, summing to 54 min.", "r²SCAN single point with band energies (44 atoms, 24 k-points, bands at 12 k-points, spin-polarised): 88 s on 4 vCPUs (Intel Xeon Platinum 8488C).", "r²SCAN+SOC single point with band energies (44 atoms, 24 k-points, bands at 12 k-points): 11 min on 16 vCPUs (AMD EPYC).", "The learned potential PET-MAD, first guess at the structure, which DFT may not use (22 atoms): 14 s on 4 vCPUs (Intel Xeon).", "r²SCAN single point, 3 runs (22 atoms): from 24 s (36 k-points, spin-polarised) to 25 s (128 k-points) on 4 vCPUs (Intel Xeon), summing to 74 s.", "r²SCAN relaxation (22 atoms, 36 k-points, 5 steps): 12 s on 16 vCPUs (Intel Xeon).", "r²SCAN relaxation (22 atoms, 16 k-points, 5 steps): 16 s on 4 vCPUs (Intel Xeon).", "r²SCAN single point with band energies, 2 runs (22 atoms, 36 k-points): 13 s (bands at 32 k-points) and 19 s (bands at 55 k-points) on 16 vCPUs (Intel Xeon).", "The learned potential PET-OMat, relaxations of the shaken end members, with the choice of their supercell (88 atoms): 1.9 min on 4 vCPUs (AMD EPYC).", "icet and the learned potential PET-OMat, search for a special quasirandom structure, and its relaxation to start DFT from, 2 runs (88 atoms): 1.7 to 2.1 min each on 4 vCPUs (AMD EPYC).", "r²SCAN relaxation, unconverged (88 atoms, 18 k-points, spin-polarised, 6 steps): 20 min on 16 vCPUs (Intel Xeon).", "HSE06 single point with band energies (88 atoms, 6 k-points, bands at 1 k-point, spin-polarised): 7.7 min on 32 vCPUs (Intel Xeon).", "Together these used 36 vCPU-hours.", "Of these, the runs added for a random alloy's supercell (methods run: r²SCAN, a learned potential, HSE06) used 33 vCPU-hours.", "A calculation may also rest on runs that weren't added for it.", "Its runs, timed or not, include those on its pure end members."]}}